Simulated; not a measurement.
{"formula": "Ba3YPd2O9", "space_group": "P6_3/mmc", "property": "relaxed structure and formation energy", "method": {"name": "r²SCAN", "program": "dft", "known_error": "On oxides and halides in our tests, it missed measured formation enthalpies by 0.07 eV per atom and volumes by 1% on average. Its competing phases and elements may have used one too. Put on one zero, their energies agreed within 0.13 meV per atom in nine of ten, but about one magnetic run in fifty ended in another state."}, "notes": ["A learned potential took the relaxation's first steps, and DFT finished it. No distortion of lower symmetry was looked for, except any that an order of spins or orbitals brings, so the crystal may be unstable against one.", "The hull is built from a list of measured and predicted phases of these elements, in the same method. Most of those were relaxed by a learned potential and then loosely by DFT, which in a few left the potential's cell as it was.", "In our tests the cohesive energies of 22 transition metals missed by 0.4 eV per atom on average, and a compound carries its elements' errors in proportion.", "The states at the Fermi level are averaged over about 0.1 eV.", "A label such as Ba1 counts that element's sites, in the structure's order.", "Our list of phases has no other structure of this formula, so none was compared.", "Without a U, r²SCAN can turn an insulating oxide or halide with moments into a metal.", "r²SCAN can give a metal moments that are too large, or that the real one lacks, and can choose the wrong order."], "caution": "Some of these results are doubtful; see the notes after them.", "structure": {"cell": {"a": 5.876, "c": 14.743}, "sites": [["Ba", "2b", 0, 0, 0.25], ["Ba", "4f", "1/3", "2/3", 0.0914], ["Y", "2a", 0, 0, 0], ["Pd", "4f", "1/3", "2/3", 0.6598], ["O", "6h", 0.5166, 0.0332, 0.25], ["O", "12k", 0.1747, 0.3494, 0.5859]], "relaxed_in": "r²SCAN", "before_relaxation": {"source": "a guess, made by putting other elements into another crystal's structure, and relaxing or resizing it with learned potentials", "space_group": "P6_3/mmc", "cell": {"a": 5.882, "c": 14.691}, "sites": [["Ba", "2b", 0, 0, 0.25], ["Ba", "4f", "1/3", "2/3", 0.0895], ["Y", "2a", 0, 0, 0], ["Pd", "4f", "1/3", "2/3", 0.6599], ["O", "6h", 0.5158, 0.0316, 0.25], ["O", "12k", 0.1744, 0.3488, 0.5859]]}}, "values": {"formation_energy_eV_per_atom": -2.156, "energy_above_hull_meV_per_atom": 1, "cohesive_energy_eV_per_atom": 5.09, "band_gap_eV": 0.0, "states_at_fermi_level_per_eV_per_atom": 0.47, "unenhanced_sommerfeld_coefficient_mJ_per_K2_per_mol_of_atoms": 1.11, "density_g_per_cm3": 6.46, "volume_Å3_per_atom": 14.69, "magnetic_order": "ferromagnetic", "kind_of_order_is_decided_in_this_method": false, "net_moment_μB_per_formula_unit": 1.0, "dimensions_of_bonding": 3, "is_polar": false, "nearest_neighbours_Å": {"Pd–O": 1.95, "Y–O": 2.18, "Ba–O": 2.94}, "neighbours": {"Ba1": "12 O (6 at 2.94 and 6 at 3.00 Å) [BaO₁₂ anticuboctahedron]", "Ba2": "12 O (6 at 2.94, 3 at 2.99 and 3 at 3.07 Å) [BaO₁₂ cuboctahedron]", "Y": "6 O at 2.18 Å [YO₆ octahedron]", "Pd": "6 O (3 at 1.95 and 3 at 2.02 Å) [PdO₆ octahedron, angles 82 to 93°]", "O1": "2 Pd at 2.02 Å (82° apart) and 4 Ba (2 at 2.94 and 2 at 2.99 Å)", "O2": "1 Pd at 1.95 Å, 1 Y at 2.18 Å and 4 Ba (2 at 2.94, 1 at 3.00 and 1 at 3.07 Å)"}, "shortest_distances_of_other_pairs_Å": {"Pd–Pd": 2.66, "Ba–Pd": 3.54, "Ba–Y": 3.65}, "lowest_mixture_of_other_formulas": [{"formula": "BaPdO3", "space_group": "P6_3cm", "share_of_atoms": 0.556, "formation_energy_eV_per_atom": -1.664, "structure_is_by_analogy": true}, {"formula": "Ba5Pd2O9", "space_group": "P321", "share_of_atoms": 0.178, "formation_energy_eV_per_atom": -2.133, "structure_is_by_analogy": true}, {"formula": "Y2O3", "space_group": "Ia-3", "share_of_atoms": 0.167, "formation_energy_eV_per_atom": -3.871, "structure_is_from": "the Materials Project"}, {"formula": "BaO2", "space_group": "I4/mmm", "share_of_atoms": 0.1, "formation_energy_eV_per_atom": -2.087, "structure_is_from": "the Materials Project"}], "energy_above_that_mixture_meV_per_atom": 1}, "notes_on_the_results": {"notes": ["Through its 12 O, Ba1 shares faces with 6 Ba, 2 Y and 6 Pd, and corners with 12 Ba. Through its 12 O, Ba2 shares faces with 7 Ba, 3 Y and 4 Pd, and corners with 9 Ba and 3 Pd. Through its 6 O, Y shares faces with 8 Ba, and corners with 6 Pd. Through its 6 O, Pd shares faces with 7 Ba and 1 Pd, and corners with 3 Ba and 3 Y.", "The formation energy is relative to bcc Ba, hcp Y (ferromagnetic in r²SCAN, unlike the real metal; the moments lower that metal by about 40 meV per Y atom), fcc Pd (ferromagnetic in r²SCAN, unlike the real metal; the moments lower that metal by about 10 meV per Pd atom) and O₂ molecules.", "The relaxed crystal is itself among the listed phases, one built by analogy with a form of Ba₃YIr₂O₉.", "The magnetic order is undecided, since a rougher run with opposed spins, which are slight within the atomic spheres, ended near or below parallel spins and wasn't followed up.", "The Pd ions lie on a symmetry axis and, by a rough count from the net moment, may have their d level partly filled. Uniform strains that split it led to no clearly lower state, but no run started from a Jahn–Teller distortion that alternates from ion to ion. So r²SCAN could have missed a gap that needs such a distortion, or an order of the orbitals or charges.", "Its Fermi level lies about 0.2 eV below a gap of about 2.0 eV, with 2 holes between them for every 30 atoms."]}, "run_times": {"relaxation_and_ground_state": ["The learned potential PET-MAD, first guess at the structure, which DFT may not use (30 atoms): 9 s on 4 vCPUs (AMD EPYC).", "r²SCAN single point, 6 runs (30 atoms): from 16 s (50 k-points, light settings) to 63 s (50 k-points, spin-polarised, light settings) on 4 vCPUs (AMD EPYC), summing to 4.1 min.", "r²SCAN single point, 12 runs: from 15 s (30 atoms, 50 k-points, spin-polarised, light settings) to 2.9 min (60 atoms, 36 k-points, spin-polarised, light settings) on 16 vCPUs, summing to 9.3 min.", "r²SCAN relaxation (30 atoms, 147 k-points, spin-polarised, 6 steps): 32 s on 16 vCPUs (AMD EPYC).", "r²SCAN single point (30 atoms, 50 k-points, spin-polarised, light settings): 23 s on 16 vCPUs (AMD EPYC).", "r²SCAN single point with band energies, 3 runs (30 atoms, 324 k-points, spin-polarised): from 42 s (bands at 33 k-points) to 50 s (bands at 72 k-points) on 16 vCPUs (AMD EPYC), summing to 2.2 min.", "Together these used 3.6 vCPU-hours."]}}